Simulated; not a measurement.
{"formula": "MgSe", "space_group": "F-43m", "property": "point defect", "of": {"defect": "Al on Mg's site"}, "method": {"name": "r²SCAN+rVV10 supercell at one k-point, searched from several starting structures in PBEsol, corrected for its size, and set against HSE06's band edges", "program": "VASP 6.6.1, with our DFT code for the band edges and the permittivity, and pydefect 0.10.1 for the correction"}, "notes": ["Charges from +1 to −1 were calculated, in a supercell of 54 atoms whose images lie 12.6 Å apart. There, at one mean-value k-point, away from Γ, VASP relaxed eleven defect structures with PBEsol, and then, with r²SCAN+rVV10, the best at each charge that the defect held. A relaxation stops, often at its first step in the second functional, once it is predicted to gain under 4 meV more in the first or 8 meV in the second, and that gain is counted. One that runs out of steps may have up to 50 meV left. The size correction (after Kumagai and Oba) uses a static permittivity of 6.6.", "The remaining notes are on the crystal's structure and ground state.", "The gap in r²SCAN+rVV10 is typically 20 to 30% too narrow, by our tests."], "caution": "Some of these results are doubtful; see the notes after them.", "values": {"host_band_gap_eV": 3.67, "stable_charges": [1, 0], "further_charges_may_be_stable": true, "transition_levels": [{"charges": "+1/0", "above_valence_band_eV": null, "below_conduction_band_eV": null}], "formation_energy_with_fermi_level_at_valence_band_top_eV": {"+1": -2.15, "0": null, "-1": 5.04}, "formation_energy_with_fermi_level_in_mid_gap_eV": -0.32, "growth_for_these_energies": {"favours_the_defect": "most", "chemical_potentials_from_elements_at_0_K_eV": {"Al": 0.0, "Mg": -1.18}, "in_equilibrium_with": ["elemental Al", "solid MgAl₂Se₄ (structure by analogy)"]}, "unpaired_electrons": {"+1": 0, "0": 1}}, "structure": {"cell": {"a": 5.928}, "sites": [["Mg", "4a", 0, 0, 0], ["Se", "4c", 0.25, 0.25, 0.25]], "relaxed_in": "r²SCAN+rVV10", "starting_structure": "a calculated one from the Open Quantum Materials Database"}, "ground_state": {"method": "r²SCAN+rVV10", "program": "our DFT code", "energy_above_hull_meV_per_atom": 24, "magnetic_order": "none"}, "notes_on_the_results": {"notes": ["Aligned by the mean electrostatic potential, HSE06's valence-band top lies 0.34 eV below r²SCAN+rVV10's, and its conduction-band bottom 0.03 eV above r²SCAN+rVV10's, whose gap is 3.30 eV with the supercell's settings. Unless it is said below, a deep level stays put while those edges move, so its depth changes by that edge's shift.", "It isn't known whether the defect can turn negative.", "At a charge of +1, it has 4 Se at 2.43 Å, where Mg had 4 Se at 2.57 Å. At a charge of 0 the defect has the localised electron. 34% of its orbital is on one Al, with 49% in all on four Se nearby. The Al's 4 bonds to Se, of 2.43 Å, lengthen by between 0.11 and 0.14 Å.", "At a charge of −1 it or the atoms near it can rearrange, but the best such structure that was found misses being stable by 0.20 eV where it comes nearest: it has 3 Se at 2.52 Å and 3 Mg at 2.95 to 2.98 Å, where Mg had 4 Se at 2.57 Å (of which 1 Se is now 4.01 Å away), and lies 1.5 Å off the site.", "The following capture's numbers are only for information, and aren't settled, since the energy of one of its two charges isn't. At a charge of 0 the defect can capture a hole from the valence-band top, which frees 3.33 eV. The atoms then move, by 3.2 amu^½ Å in mass-weighted distance, and give 0.60 eV to phonons, so the emission peaks at 2.73 eV. Of that relaxation, 0.13 eV is the correction for the cell's size, mostly for the ions' polarisation beyond it. The motion and its forces are only those within the cell. By the forces that set off that motion, the phonons' mean energy is 27 meV, and so the Huang–Rhys factor is 22. That makes the band 0.30 eV wide at half its height in the cold, and 0.43 eV at 300 K. The two states' parabolas cross 3.1 eV up, which is the classical barrier to capture without light. Any error in HSE06's gap passes into these energies.", "At a charge of 0 the electron is loosely trapped. In our tests such ones came out up to 1.1 eV deeper than in HSE06, so that charge's energy and levels aren't settled.", "These numbers aren't settled, and are only for information. With the Fermi level at the valence-band top, the formation energy came out at 1.18 eV at a charge of 0. A localised carrier's energy is from an orbital of the distorted cell without it, and moves with its band edge from r²SCAN to HSE06. Counted from the valence-band top, the runs put the level (+1/0) at 3.33 eV.", "With the Fermi level less than 2.15 eV above the valence-band top its energy is below zero, so it would form until it had pushed the Fermi level back.", "Only the nearest neighbours are listed, so longer bonds may be left out. HSE06 often makes so wide a gap too narrow, by a few tenths of an eV or, in the widest, by over 2 eV, so levels may lie further from one edge or both than is given, and one just inside the true gap may be missed. The edges' error also passes into the formation energies of charged states, and of those with a shallow or localised carrier.", "The remaining notes are on the crystal's structure and ground state.", "The crystal lies 24 meV per atom above another structure of this formula, a measured one (COD 9008673) in space group Fm-3m."], "on_the_method": {"known_error": "Twenty donors' levels were 0.15 eV from measured ones on average, but the seven deeper than 0.1 eV were 0.4 off and the worst 1.4; formation energies were 0.5 eV off for Schottky and Frenkel pairs, nearly all in halides, and a like calculation of neutral oxygen vacancies was 0.8 eV off."}}, "run_times": {"this_property": ["Our DFT code, r²SCAN single point, 2 runs (2 atoms): 3 s (9×9×9 k-mesh) and 4 s (6×6×6 k-mesh) on 4 vCPUs (AMD EPYC).", "Our DFT code, r²SCAN single point with band energies, 2 runs (2 atoms, 6×6×6 k-mesh): 3 s (bands at 45 k-points) and 5 s (bands at 2 k-points) on 4 vCPUs (AMD EPYC).", "Our DFT code, HSE06 single point with band energies (2 atoms, 5×5×5 k-mesh, bands at 2 k-points): 7 s on 16 vCPUs (AMD EPYC).", "Our DFT code, r²SCAN single point with band energies (2 atoms, 7×7×7 k-mesh, bands at 4 k-points): 3 s on 4 vCPUs (Intel Xeon 6975P-C).", "Our DFT code, r²SCAN DFPT Γ-point phonons, permittivity and Born charges with their ground state (2 atoms, 6×6×6 k-mesh, further k-points of its own for the field's response): 8 s on 4 vCPUs (Intel Xeon Platinum 8488C).", "pydefect, finite-size charge corrections, 15 runs: 2 to 3 s each on 4 vCPUs (AMD EPYC), summing to 34 s.", "Its runs, timed or not, include those on the perfect crystal, and any on an element, but not those behind its hull of competing phases."]}}